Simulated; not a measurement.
{"formula": "CaGa2TeO6", "space_group": "C2/c", "property": "spin–orbit splittings at the band edges", "method": {"name": "r²SCAN with spin–orbit coupling", "program": "dft", "known_error": "In our tests on 11 semiconductors with no atom heavier than tellurium, r²SCAN's split-off energies were typically 5% under the measured ones (in Carrier and Wei, arXiv:cond-mat/0403409), while its gaps are usually too narrow, and its spin splittings have had only one test against measurement (Sakano et al., arXiv:1205.3005)."}, "notes": ["The bands, and so the gap, were made self-consistent with spin–orbit coupling, with no atom moved.", "The crystal has an inversion, which with time reversal keeps every level twofold, so no band's spins are split.", "Coordinates of k are in the reciprocal axes of the conventional cell.", "The remaining notes are on the crystal's structure and ground state.", "The gap in r²SCAN is typically 20 to 30% too narrow, by our tests."], "values": {"r²SCAN_gap_without_the_coupling_eV": 3.49, "r²SCAN_gap_with_the_coupling_eV": 3.46, "valence_top_at": "near k = (0.55, 0.15, 0.22)", "conduction_bottom_at": "zone-boundary point k = (1, 0, 0)", "valence_spin_splitting_meV": 0, "valence_spin_splitting_coefficient_α_eV_Å": 0, "conduction_spin_splitting_meV": 0, "conduction_spin_splitting_coefficient_α_eV_Å": 0}, "structure": {"cell": {"a": 10.372, "b": 9.229, "c": 5.845, "beta": 105.66}, "sites": [["Ca", "4e", 0, 0.0985, 0.25], ["Ga", "8f", 0.208, 0.4092, 0.2448], ["Te", "4e", 0, 0.7189, 0.25], ["O", "8f", 0.1032, 0.1244, 0.6601], ["O", "8f", 0.1189, 0.2503, 0.09], ["O", "8f", 0.1766, 0.4393, 0.5343]], "relaxed_in": "r²SCAN", "starting_structure": "a calculated one from the Alexandria database"}, "ground_state": {"method": "r²SCAN", "program": "dft", "energy_above_hull_meV_per_atom": 84, "magnetic_order": "none"}, "notes_on_the_results": {"notes": ["Without the coupling, neither edge is a threefold level that lies clear of the other bands, so no split-off energy is given."]}, "run_times": {"this_property": ["r²SCAN+SOC single point with band energies (20 atoms, 40 k-points, with a search for the band edges over many further k-points): 18 s on 16 vCPUs (AMD EPYC)."]}}